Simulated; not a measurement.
{"material": "amorphous Zr₀.₉Mg₀.₁O₁.₉ on monolayer MoS₂", "family": "amorphous insulators on monolayer channels", "design": {"channel": "MoS2", "host": "Zr", "guest": "Mg", "share": 0.1, "nitrogen": 0}, "what": "one cell of amorphous Zr₀.₉Mg₀.₁O₁.₉", "formula": "Mg4Zr32O68", "method": "Quenched from the melt with the learned potential PET-MAD, which also gave the vibrations, and relaxed with its cell in r²SCAN (our DFT code). The gap with vibrations is from one snapshot, so its difference from the gap at rest is noisy. A gap is at Γ. It passes over one filled level for every 20 anions, and up to as many empty ones that are spread over fewer than ten atoms. The optical permittivity is from r²SCAN in VASP.", "check_against_measurements": {"summary": "This method failed its check, against 20 barriers for holes by photoemission on MoS₂ and WS₂ of one or more layers. A change of insulator was 1.31 eV off (root mean square), where 0.5 was allowed and predicting no change gives 1.28. The values were 1.0 eV off, and the worst, one each of TiO₂ and ZnO, 2.5 eV. Three changes of channel on silica were 0.95 eV off, against 0.57. Six conduction edges by internal photoemission were from 0.4 eV too low to 1.4 eV too high. These figures are from before hydrogen was tethered to the anions in the melt. The channel's gap, which the barrier for electrons subtracts, is unchecked, as are the density, the permittivity and the bonds.", "properties": {}}, "caveats": ["By our own rule, a cell is partly crystallised if its cations' strongest Bragg peak is over half a perfect crystal's. Glassy ones have 0.15 to 0.4 of it, and some lie between.", "The hybrid's gaps of these glasses can miss those of real films by about 2 eV either way. Silica's is 9.9 eV against a measured 8.9 (Afanas'ev and Stesmans, 2000)."], "quench_ps": 14.4, "partly_crystallised": false, "density_g_cm3": 5.126, "optical_permittivity_zz": 4.365, "gap_ev": {"r2scan": 4.151, "hse06": 5.207, "dielectric_dependent_pbe0": 5.777, "dielectric_dependent_pbe0_with_vibrations": 5.476}, "cations": {"Mg": {"anions_around": 5.0, "median_bond_angstrom": 2.048}, "Zr": {"anions_around": 6.406, "median_bond_angstrom": 2.122}}, "largest_force_left_ev_angstrom": 0.03, "structure_from_learned_potential": {"lattice_angstrom": [[11.015, 0.0, 0.0], [0.0, 11.015, 0.0], [0.0, 0.0, 11.015]], "sites_fractional": [["O", 0.2011, 0.6749, 0.0618], ["O", 0.2955, 0.6773, 0.2686], ["O", 0.1514, 0.7673, 0.8405], ["O", 0.3605, 0.3175, 0.0091], ["O", 0.8828, 0.3296, 0.0195], ["O", 0.0011, 0.8065, 0.003], ["Zr", 0.9284, 0.7974, 0.372], ["Zr", 0.8029, 0.7246, 0.6552], ["Zr", 0.7417, 0.2621, 0.2635], ["O", 0.7383, 0.0634, 0.5274], ["Zr", 0.6322, 0.4434, 0.7013], ["O", 0.9335, 0.221, 0.2672], ["O", 0.7825, 0.7871, 0.214], ["Zr", 0.6543, 0.9562, 0.86], ["Zr", 0.4358, 0.1723, 0.7563], ["O", 0.6046, 0.29, 0.1413], ["Zr", 0.1963, 0.8298, 0.1707], ["O", 0.1003, 0.3389, 0.7572], ["O", 0.1371, 0.2164, 0.103], ["O", 0.1302, 0.9657, 0.6942], ["Zr", 0.812, 0.4658, 0.9214], ["Zr", 0.7565, 0.605, 0.1977], ["Zr", 0.5, 0.9288, 0.0973], ["O", 0.5327, 0.8625, 0.2618], ["O", 0.9676, 0.5318, 0.8314], ["O", 0.4196, 0.0896, 0.1461], ["Zr", 0.1624, 0.7872, 0.632], ["O", 0.139, 0.4613, 0.0247], ["O", 0.3429, 0.4227, 0.4965], ["O", 0.806, 0.2777, 0.4522], ["Mg", 0.0284, 0.4847, 0.6673], ["O", 0.3588, 0.0566, 0.6417], ["O", 0.2537, 0.1768, 0.8442], ["O", 0.1729, 0.6014, 0.6181], ["Zr", 0.2884, 0.1343, 0.024], ["O", 0.2835, 0.9158, 0.3055], ["Zr", 0.5258, 0.4183, 0.0394], ["O", 0.0132, 0.0852, 0.864], ["O", 0.96, 0.7966, 0.6996], ["Mg", 0.6028, 0.6753, 0.8541], ["O", 0.1876, 0.198, 0.5515], ["O", 0.5957, 0.6097, 0.2889], ["O", 0.6236, 0.387, 0.89], ["Zr", 0.0532, 0.6264, 0.9559], ["Zr", 0.2744, 0.054, 0.4578], ["Zr", 0.3453, 0.5417, 0.6516], ["Mg", 0.0293, 0.3593, 0.1347], ["O", 0.7535, 0.1156, 0.8404], ["O", 0.5238, 0.8102, 0.9345], ["O", 0.0204, 0.8751, 0.2202], ["Zr", 0.4652, 0.8932, 0.6469], ["O", 0.4098, 0.5707, 0.0213], ["Zr", 0.3365, 0.7158, 0.9163], ["Zr", 0.1041, 0.1565, 0.715], ["O", 0.9007, 0.5823, 0.0559], ["O", 0.3094, 0.864, 0.5253], ["O", 0.071, 0.8004, 0.4751], ["O", 0.7875, 0.4379, 0.2716], ["O", 0.8979, 0.6183, 0.3383], ["O", 0.0267, 0.3987, 0.4972], ["O", 0.9359, 0.1491, 0.6306], ["O", 0.7381, 0.5914, 0.7833], ["Zr", 0.1946, 0.3477, 0.4289], ["Zr", 0.8512, 0.8884, 0.0805], ["O", 0.2884, 0.2096, 0.3387], ["O", 0.7831, 0.8053, 0.4901], ["O", 0.4276, 0.6323, 0.4949], ["O", 0.6399, 0.8136, 0.728], ["O", 0.5019, 0.5721, 0.7469], ["Zr", 0.4707, 0.1989, 0.2923], ["Zr", 0.274, 0.5228, 0.1627], ["O", 0.3566, 0.7661, 0.7311], ["O", 0.5822, 0.3168, 0.3751], ["O", 0.1732, 0.997, 0.084], ["O", 0.8239, 0.8816, 0.8875], ["O", 0.4188, 0.4315, 0.2347], ["O", 0.3389, 0.8515, 0.0485], ["Zr", 0.4057, 0.7827, 0.3786], ["O", 0.7969, 0.3551, 0.7292], ["O", 0.6734, 0.9607, 0.0485], ["Zr", 0.8576, 0.4661, 0.4515], ["O", 0.5752, 0.0382, 0.7102], ["Zr", 0.2353, 0.3806, 0.8744], ["O", 0.4594, 0.0701, 0.9126], ["O", 0.8555, 0.9811, 0.3483], ["O", 0.6665, 0.494, 0.5226], ["O", 0.6477, 0.1, 0.282], ["O", 0.9013, 0.0592, 0.09], ["Zr", 0.7419, 0.1816, 0.6727], ["Zr", 0.5166, 0.4911, 0.3955], ["Zr", 0.0141, 0.9034, 0.8401], ["Zr", 0.6686, 0.9561, 0.3973], ["O", 0.3674, 0.3638, 0.7404], ["Mg", 0.8832, 0.1685, 0.9496], ["O", 0.5773, 0.2685, 0.664], ["O", 0.2569, 0.5572, 0.8328], ["O", 0.5465, 0.8507, 0.4952], ["O", 0.6707, 0.5531, 0.0376], ["O", 0.4557, 0.0678, 0.4187], ["Zr", 0.9159, 0.1262, 0.449], ["O", 0.8917, 0.5813, 0.5881], ["Zr", 0.0487, 0.0808, 0.1994], ["O", 0.1503, 0.4285, 0.2663], ["O", 0.0861, 0.0685, 0.3831]]}, "structure_after_r2scan": {"lattice_angstrom": [[10.873, 0.082, 0.213], [0.082, 11.095, 0.178], [0.213, 0.178, 11.03]], "sites_fractional": [["O", 0.1887, 0.6749, 0.0705], ["O", 0.305, 0.6655, 0.2732], ["O", 0.1536, 0.7669, 0.8461], ["O", 0.362, 0.3107, 0.9982], ["O", 0.8587, 0.3167, 0.0493], ["O", 0.961, 0.792, 0.9873], ["Zr", 0.9319, 0.79, 0.357], ["Zr", 0.8026, 0.7396, 0.6568], ["Zr", 0.7603, 0.2659, 0.2501], ["O", 0.7525, 0.0599, 0.522], ["Zr", 0.6375, 0.4641, 0.7088], ["O", 0.949, 0.2102, 0.2608], ["O", 0.7917, 0.7875, 0.2113], ["Zr", 0.6486, 0.9945, 0.8451], ["Zr", 0.4265, 0.1847, 0.743], ["O", 0.6032, 0.283, 0.1465], ["Zr", 0.2266, 0.8205, 0.182], ["O", 0.0899, 0.3362, 0.7565], ["O", 0.1358, 0.1988, 0.0896], ["O", 0.1252, 0.9653, 0.6937], ["Zr", 0.8014, 0.4717, 0.953], ["Zr", 0.7458, 0.609, 0.2166], ["Zr", 0.516, 0.93, 0.0997], ["O", 0.5619, 0.8713, 0.2609], ["O", 0.9556, 0.5257, 0.8483], ["O", 0.424, 0.0865, 0.145], ["Zr", 0.145, 0.7882, 0.6211], ["O", 0.1293, 0.456, 0.0321], ["O", 0.334, 0.4174, 0.4943], ["O", 0.8183, 0.2681, 0.445], ["Mg", 0.0093, 0.4833, 0.6749], ["O", 0.3413, 0.0805, 0.628], ["O", 0.2476, 0.1761, 0.843], ["O", 0.1675, 0.6066, 0.6266], ["Zr", 0.2961, 0.1264, 0.0187], ["O", 0.3151, 0.8995, 0.3144], ["Zr", 0.5193, 0.4099, 0.0442], ["O", 0.0073, 0.0925, 0.8633], ["O", 0.9623, 0.7982, 0.7049], ["Mg", 0.5838, 0.7132, 0.8378], ["O", 0.1399, 0.182, 0.5226], ["O", 0.5727, 0.6302, 0.307], ["O", 0.6395, 0.3948, 0.8944], ["Zr", 0.0427, 0.6254, 0.9632], ["Zr", 0.2785, 0.0454, 0.4454], ["Zr", 0.3344, 0.5293, 0.6515], ["Mg", 0.0371, 0.3378, 0.143], ["O", 0.7442, 0.1495, 0.8177], ["O", 0.6272, 0.8181, 0.9783], ["O", 0.0482, 0.8515, 0.2163], ["Zr", 0.4662, 0.9114, 0.6416], ["O", 0.4003, 0.5611, 0.019], ["Zr", 0.3184, 0.7037, 0.9145], ["Zr", 0.0997, 0.1554, 0.7116], ["O", 0.8914, 0.5763, 0.0752], ["O", 0.3134, 0.8569, 0.5459], ["O", 0.0703, 0.7984, 0.4666], ["O", 0.76, 0.44, 0.295], ["O", 0.8842, 0.6125, 0.3471], ["O", 0.0262, 0.4121, 0.5009], ["O", 0.9309, 0.1465, 0.631], ["O", 0.7266, 0.6086, 0.7951], ["Zr", 0.1863, 0.3422, 0.4296], ["Zr", 0.8029, 0.8789, 0.0491], ["O", 0.3072, 0.2064, 0.3506], ["O", 0.7901, 0.8123, 0.4862], ["O", 0.4217, 0.6214, 0.503], ["O", 0.6428, 0.8434, 0.7229], ["O", 0.4854, 0.5763, 0.7472], ["Zr", 0.4891, 0.1877, 0.2926], ["Zr", 0.2721, 0.5234, 0.1666], ["O", 0.4147, 0.805, 0.7908], ["O", 0.572, 0.3068, 0.39], ["O", 0.1921, 0.9794, 0.0772], ["O", 0.8238, 0.9244, 0.8609], ["O", 0.4252, 0.4339, 0.2284], ["O", 0.3757, 0.8236, 0.0493], ["Zr", 0.439, 0.7638, 0.3811], ["O", 0.8044, 0.3757, 0.6623], ["O", 0.6686, 0.0233, 0.0327], ["Zr", 0.8424, 0.4602, 0.4714], ["O", 0.5694, 0.0629, 0.6849], ["Zr", 0.2155, 0.3719, 0.8819], ["O", 0.4588, 0.0678, 0.8965], ["O", 0.8807, 0.979, 0.3423], ["O", 0.6496, 0.501, 0.5228], ["O", 0.6738, 0.107, 0.2847], ["O", 0.8984, 0.0288, 0.0804], ["Zr", 0.7386, 0.1995, 0.6394], ["Zr", 0.5077, 0.4779, 0.3996], ["Zr", 0.0115, 0.9111, 0.8428], ["Zr", 0.6807, 0.9573, 0.3989], ["O", 0.3453, 0.3609, 0.7347], ["Mg", 0.8575, 0.1573, 0.9548], ["O", 0.5712, 0.2955, 0.6762], ["O", 0.2425, 0.5497, 0.8376], ["O", 0.5553, 0.8405, 0.4996], ["O", 0.6613, 0.5342, 0.0723], ["O", 0.4745, 0.0498, 0.4199], ["Zr", 0.9408, 0.1192, 0.4467], ["O", 0.8813, 0.5925, 0.5926], ["Zr", 0.0432, 0.0506, 0.1843], ["O", 0.1524, 0.4129, 0.265], ["O", 0.1084, 0.0456, 0.3567]]}, "run_times": ["r²SCAN and HSE06 on the channel in our DFT code, 2 runs (3 to 12 atoms): 8 to 30 s each on 16 vCPUs (AMD EPYC, Intel Xeon).", "melt, quench and vibrations of the glass with PET-MAD, 6 runs (104 atoms): 2,527 to 2,628 s each on 4 vCPUs (AMD EPYC).", "r²SCAN relaxation of the glass in our DFT code, 6 runs (104 atoms): 164 to 568 s each on 16 vCPUs (AMD EPYC).", "levels of the glass in our DFT code, once with HSE06 and twice with dielectric-dependent PBE0, 6 runs (104 atoms): 197 to 679 s each on 16 vCPUs (AMD EPYC, Intel Xeon).", "melt and quench of the film with PET-MAD, 16 runs (125 atoms): 1,475 to 3,517 s each on 4 vCPUs (AMD EPYC).", "relaxation of the sheet on the film with PET-MAD and D3, 16 runs (161 atoms): 392 to 826 s each on 4 vCPUs (AMD EPYC).", "r²SCAN+rVV10 relaxation of the stack in our DFT code, 16 runs (161 atoms): 52 to 155 s each on 16 vCPUs (AMD EPYC, Intel Xeon)."]}